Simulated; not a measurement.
{"formula": "V14Al", "space_group": "P4_2/mnm", "property": "electric field gradients and quadrupole couplings", "method": {"name": "r²SCAN", "program": "dft", "known_error": "In our tests on 74 crystals, none a known magnet or with a U, 83 quadrupole couplings lay typically 10% from the measured ones, but small ones can be far off, and in four salts with nearly degenerate d orbitals Fe's Mössbauer splittings were mostly 1.6 to 3 times too large."}, "notes": ["The gradients are for atoms at rest. Vzz is the tensor's principal value of largest size. A coupling is the size of eQVzz/h, for the isotope's tabulated quadrupole moment Q (Stone, IAEA, INDC(NDS)-0833, 2021). A site's number counts its element's sites in the structure's order.", "The gradients are those of the magnetic state, whose order, uneven filling of the orbitals or slight distortion can give a site a gradient or an asymmetry that the structure's symmetry forbids. Where it makes a site's atoms differ, the largest is given. An NQR line leaves out the hyperfine field of that order, which would split it."], "caution": "Some of these results are doubtful; see the notes after them.", "values": {"sites": {"V1": {"Vzz_1e21_V_per_m2": 2.38, "asymmetry": 0.33, "isotope": "51V", "quadrupole_coupling_size_MHz": 3.0, "highest_NQR_line_MHz": 0.635}, "V2": {"Vzz_1e21_V_per_m2": 1.19, "asymmetry": 0.83, "isotope": "51V", "quadrupole_coupling_size_MHz": 1.5, "highest_NQR_line_MHz": 0.297}, "V3": {"Vzz_1e21_V_per_m2": 3.18, "asymmetry": 0.48, "isotope": "51V", "quadrupole_coupling_size_MHz": 3.99, "highest_NQR_line_MHz": 0.835}, "V4": {"Vzz_1e21_V_per_m2": 6.02, "asymmetry": 0.22, "isotope": "51V", "quadrupole_coupling_size_MHz": 7.57, "highest_NQR_line_MHz": 1.61}, "Al": {"Vzz_1e21_V_per_m2": 1.01, "asymmetry": 0.26, "Vzz_axis": "along c", "isotope": "27Al", "quadrupole_coupling_size_MHz": 3.57, "highest_NQR_line_MHz": 1.06}}}, "structure": {"cell": {"a": 9.387, "c": 4.669}, "sites": [["V", "4f", 0.3901, 0.3901, 0], ["V", "8i", 0.0698, 0.7379, 0], ["V", "8i", 0.1284, 0.4645, 0], ["V", "8j", 0.1838, 0.1838, 0.2505], ["Al", "2a", 0, 0, 0]], "relaxed_in": "r²SCAN", "starting_structure": "a calculated one from the Open Quantum Materials Database"}, "ground_state": {"method": "r²SCAN", "program": "dft", "energy_above_hull_meV_per_atom": 70, "magnetic_order": "antiferromagnetic"}, "notes_on_the_results": {"notes": ["By Löwdin's projections, Al's p orbital along the axis of Vzz holds 0.98 electrons, and the two across it 0.95 each on average. These counts move charge from anions to cations, so they compare only between sites with like neighbours, and to about 0.03 electron. In our tests an imbalance of under 0.2 electron followed the gradient poorly.", "At V1, V2, V3 and V4, a coarser mesh of k-points may change the gradient by up to a quarter, or by 0.04 × 10²¹ V/m² where it is small.", "Where the asymmetry is near 1, Vzz's sign and axis say little.", "The remaining notes are on the crystal's structure and ground state.", "DFT often gives a metal weak moments that the real one lacks, so this one's may not be real."]}, "run_times": {"this_property": ["r²SCAN single point with electric field gradients, 2 runs (30 atoms, spin-polarised): 5.6 min (160 k-points) and 8.8 min (252 k-points) on 16 vCPUs (Intel Xeon).", "r²SCAN single point (30 atoms, 216 k-points, spin-polarised): 5.1 min on 16 vCPUs (Intel Xeon).", "Together these used 5.2 vCPU-hours."]}}